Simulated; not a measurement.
{"material": "amorphous As₄₈Si₈Se₂₆Te₁₈", "family": "selector and phase-change alloys", "design": {"base": "As", "second": "Se", "second_percent": 26, "third": "Te", "third_percent": 18, "fourth": "Si", "fourth_percent": 8}, "nominal_atomic_percent": {"As": 48.0, "Se": 26.0, "Si": 8.0, "Te": 18.0}, "method": "One cell of this glass, which learned potentials quenched from the melt and DFT then relaxed. One cell's values scatter about the glass's. The melts were cooled under a load, which was chosen to bring six trial glasses near their measured densities. So fast a quench leaves more disorder than a real glass has, and the composition may really crystallise or unmix. VASP then calculated the cells in r²SCAN+rVV10 at one k-point, without spin. A cell counts as relaxed if no force is over 0.15 eV/Å. A learned potential proposes how the ions follow a strain or a field, and directions in which it slides are pinned. That can leave one cell's modulus a fifth too high. The moduli are Voigt's averages, an upper bound. Neighbours are counted within 0.4 Å of the sum of their covalent radii but not across four-membered rings, and their means are over the atoms. The mean bond length averages each kind of bond's median. The formation energy is from the elements' crystals and molecules, whose runs had their own cutoff and k-meshes, with no correction. The electrons' responses are plain r²SCAN's. The spectrum is of independent electrons on a finer mesh, with the empty bands raised by HSE06's shift. Tauc's line is fitted where α is 100,000 to 400,000 per cm. The index is at 1550 nm, from that spectrum alone. The index leaves out the defects' absorption, below the Tauc gap or under 0.25 eV in r²SCAN. A nearly gapless cell's index can be a fifth from the others'.", "check_against_measurements": {"summary": "Against measurements on chalcogenide films and glasses, this method's mean error, and its root-mean-square error in a change, were: density 3% low and 4% (32 cases, and 1 with no value); Young's modulus 14% low and 20% (32 cases); index 7% high and 11% (18 cases); dielectric constant κ 4% high and 24% (8 cases, and 2 with no value); Tauc gap 22% low and 29% (27 cases). Over amorphous materials of all sorts, they were 1% high and 2% for 50 bond lengths, and 1% high and 13% for 53 coordination numbers. Between like materials the Tauc gap did no better than predicting no change. There were too few cases to judge dielectric constant κ. No formation energy or thermal conductivity was compared.", "properties": {"density": {"bar": "met", "least_change_taken_as_resolved": "10%"}, "Young's modulus": {"bar": "missed, with an error in a change of 20%, against a bar of 13% and 44% for predicting no change", "least_change_taken_as_resolved": "22%"}, "refractive index": {"bar": "missed, with an error in a change of 11%, against a bar of 3.5% and 22% for predicting no change", "least_change_taken_as_resolved": "13%"}, "mean bond length": {"bar": "missed, with an error in a change of 2.7% among films, against a bar of 2% and 22% for predicting no change", "least_change_taken_as_resolved": "4%"}, "mean coordination number": {"bar": "missed, with an error in a change of 13% (15% among films), against a bar of 10% and 69% for predicting no change", "least_change_taken_as_resolved": "17%"}}, "failed": {"Tauc gap, between like materials": "an error in a change of 29%, against a bar of 9% and 24% for predicting no change"}}, "atoms_in_the_cell": {"As": 48, "Se": 26, "Si": 8, "Te": 18}, "density_g_per_cm3": 4.716, "youngs_modulus_gpa": 24.659, "mean_coordination": 2.64, "mean_bond_length_angstrom": 2.485, "formation_energy_ev_per_atom": -0.012, "bulk_modulus_gpa": 18.935, "shear_modulus_gpa": 9.61, "failures": [], "structure_from_the_learned_potential": {"cubic_cell_side_angstrom": 14.337, "positions_angstrom": {"As": [[7.722, 9.281, 11.547], [4.746, 4.052, 6.526], [6.536, 14.221, 4.429], [10.8, 12.986, 12.237], [10.598, 13.359, 8.354], [10.252, 7.943, 0.304], [5.448, 2.493, 13.395], [7.809, 4.927, 1.041], [9.942, 10.095, 6.645], [10.068, 1.894, 2.28], [5.697, 6.412, 3.788], [7.533, 9.515, 6.768], [4.426, 7.705, 5.497], [3.984, 7.946, 12.751], [2.514, 12.925, 0.336], [12.527, 2.554, 5.176], [2.057, 9.839, 6.782], [0.634, 11.276, 8.251], [12.185, 2.633, 1.247], [3.82, 2.176, 5.197], [4.027, 10.119, 11.6], [4.071, 9.508, 3.81], [0.601, 8.359, 5.426], [4.655, 9.713, 9.275], [6.555, 8.143, 9.664], [9.447, 10.405, 10.14], [9.851, 10.129, 4.15], [7.891, 7.467, 4.002], [5.524, 4.804, 14.322], [4.751, 3.058, 8.788], [3.307, 2.291, 0.343], [8.658, 12.752, 9.793], [11.008, 10.542, 12.063], [12.604, 4.995, 0.571], [12.198, 1.518, 13.298], [8.202, 6.984, 6.408], [6.192, 11.144, 12.171], [4.594, 7.828, 2.043], [6.738, 4.386, 9.247], [1.614, 5.13, 13.424], [2.395, 12.561, 10.56], [10.288, 2.683, 10.014], [13.002, 11.061, 3.824], [10.714, 6.066, 1.839], [13.199, 9.874, 10.996], [0.826, 4.08, 9.775], [7.388, 9.885, 4.283], [8.851, 2.816, 0.26]], "Se": [[0.213, 1.756, 12.838], [3.171, 3.895, 12.11], [12.363, 7.209, 3.196], [11.944, 13.253, 3.81], [3.535, 13.053, 6.366], [12.246, 13.556, 14.103], [1.666, 2.01, 6.388], [6.534, 12.423, 1.531], [13.195, 4.797, 5.86], [1.909, 0.404, 9.542], [3.588, 10.748, 0.662], [12.537, 10.633, 1.517], [10.483, 7.728, 6.641], [12.597, 7.867, 13.8], [7.016, 1.324, 0.561], [8.805, 13.84, 5.193], [1.029, 11.628, 3.599], [13.944, 6.125, 9.186], [14.227, 13.113, 6.853], [1.201, 8.278, 1.593], [4.043, 4.114, 1.765], [5.848, 0.899, 8.41], [13.379, 2.625, 8.896], [6.576, 8.699, 0.925], [7.059, 3.634, 5.959], [12.849, 10.245, 8.609]], "Si": [[5.833, 10.739, 0.176], [0.058, 3.942, 12.064], [1.815, 14.265, 7.307], [5.079, 0.44, 6.326], [12.638, 4.617, 8.075], [9.79, 12.435, 3.655], [1.671, 9.412, 3.561], [13.281, 8.497, 1.541]], "Te": [[14.07, 2.187, 2.984], [1.522, 7.443, 12.109], [9.094, 12.527, 1.189], [3.603, 0.24, 2.09], [3.691, 13.865, 12.527], [5.319, 6.237, 10.984], [8.828, 6.187, 13.272], [6.708, 2.404, 3.699], [7.827, 2.821, 11.013], [12.33, 13.831, 10.285], [11.944, 4.651, 12.376], [10.306, 3.604, 4.232], [0.324, 11.808, 12.073], [10.202, 4.974, 8.678], [9.916, 1.475, 7.731], [2.489, 8.261, 8.828], [6.865, 12.097, 8.096], [2.206, 6.298, 5.313]]}}, "structure_relaxed_by_dft": {"cubic_cell_side_angstrom": 14.223, "positions_angstrom": {"As": [[7.755, 9.155, 11.49], [4.83, 4.129, 6.346], [6.45, 13.982, 4.427], [10.841, 12.904, 12.264], [10.489, 13.223, 8.431], [10.098, 7.883, 0.269], [5.368, 2.464, 13.259], [7.914, 4.644, 1.019], [9.362, 9.947, 6.814], [10.117, 1.66, 2.192], [5.578, 6.219, 3.597], [7.012, 9.188, 6.429], [4.396, 7.526, 5.376], [4.079, 7.909, 12.58], [2.454, 12.766, 0.237], [12.363, 2.598, 5.195], [2.011, 9.861, 6.699], [0.571, 11.295, 8.164], [12.196, 2.609, 1.255], [3.785, 2.235, 5.113], [4.094, 10.106, 11.43], [4.055, 9.397, 3.721], [0.566, 8.323, 5.373], [4.785, 9.768, 9.087], [6.675, 8.189, 9.447], [9.5, 10.352, 10.164], [9.75, 10.008, 4.329], [7.873, 7.083, 3.791], [5.586, 4.737, 0.039], [4.681, 3.1, 8.611], [3.251, 2.237, 0.367], [8.612, 12.708, 9.98], [11.048, 10.442, 12.137], [12.546, 5.023, 0.615], [12.221, 1.528, 13.223], [7.865, 6.805, 6.283], [6.273, 11.081, 12.061], [4.495, 7.728, 1.922], [6.682, 4.387, 9.301], [1.76, 5.151, 13.371], [2.443, 12.468, 10.408], [10.195, 2.676, 10.078], [12.893, 10.979, 3.868], [10.573, 6.019, 1.884], [13.166, 9.77, 10.91], [0.868, 4.283, 9.697], [7.36, 9.505, 3.934], [8.848, 2.526, 0.14]], "Se": [[0.32, 1.801, 12.627], [3.236, 3.955, 11.884], [12.261, 7.144, 3.231], [11.8, 13.15, 3.891], [3.474, 13.005, 6.338], [12.304, 13.475, 14.12], [1.664, 2.157, 6.4], [6.435, 12.202, 1.617], [12.855, 4.898, 5.857], [1.915, 0.454, 9.476], [3.534, 10.587, 0.578], [12.323, 10.55, 1.564], [10.104, 7.56, 6.722], [12.469, 7.757, 13.699], [6.943, 1.113, 0.427], [8.71, 13.801, 5.231], [1.018, 11.586, 3.523], [13.762, 6.288, 9.107], [14.043, 13.152, 6.768], [1.16, 8.237, 1.551], [4.059, 4.039, 1.791], [5.865, 0.995, 8.319], [13.282, 2.764, 8.913], [6.495, 8.492, 0.743], [7.092, 3.534, 5.689], [12.682, 10.257, 8.56]], "Si": [[5.805, 10.603, 0.145], [0.145, 4.032, 11.992], [1.766, 0.036, 7.239], [5.019, 0.495, 6.267], [12.444, 4.72, 8.102], [9.651, 12.292, 3.765], [1.653, 9.357, 3.502], [13.125, 8.432, 1.56]], "Te": [[13.998, 2.181, 3.082], [1.609, 7.445, 12.036], [8.982, 12.477, 1.291], [3.44, 0.181, 2.055], [3.742, 13.745, 12.409], [5.126, 6.281, 10.461], [8.765, 6.029, 13.152], [6.605, 2.225, 3.516], [7.677, 2.752, 11.059], [12.311, 13.78, 10.276], [11.893, 4.639, 12.307], [10.173, 3.481, 4.076], [0.419, 11.731, 11.97], [10.025, 5.014, 8.826], [9.857, 1.475, 7.786], [2.541, 8.3, 8.712], [6.945, 11.95, 8.159], [2.095, 6.22, 5.266]]}}, "run_times": ["melt and quench on a learned NEP in LAMMPS, and an anneal on PET-MAD-S 1.6, 6 runs (100 atoms): 1,048 to 1,496 s each on 4 vCPUs (AMD EPYC).", "r²SCAN+rVV10 relaxation in VASP, 6 runs (100 atoms): 528 to 1,091 s each on 16 vCPUs (AMD EPYC, Intel Xeon).", "r²SCAN response to a field in VASP, 4 runs (100 atoms): 1,435 to 3,596 s each on 16 vCPUs (AMD EPYC, Intel Xeon).", "r²SCAN+rVV10 force constants in VASP, 4 runs (100 atoms): 399 to 676 s each on 16 vCPUs (AMD EPYC, Intel Xeon).", "r²SCAN+rVV10 elastic constants in VASP, 6 runs (100 atoms): 645 to 1,472 s each on 16 vCPUs (AMD EPYC, Intel Xeon).", "HSE06 levels in VASP, 4 runs (100 atoms): 177 to 246 s each on 16 vCPUs (AMD EPYC).", "r²SCAN optical spectrum in VASP, 4 runs (100 atoms): 398 to 810 s each on 16 vCPUs (AMD EPYC, Intel Xeon)."]}